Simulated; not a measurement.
{"fragment": "H", "formula": "H", "covered_by": "N(CH3)2*, 4 in the cell, or 4.3 a nm²", "face": "NiAl(110)", "about": "Part of a network of reactions for the thermal atomic layer deposition of NiAl on itself. The slab was cut from the crystal at rev-vdW-DF2's lattice (a = 2.881 Å), and is 6.2 Å thick, with its lowest 50% of atoms held and Al and Ni outermost. In rev-vdW-DF2 it had the lowest surface energy of 8 endings of 5 low-index faces that aren't polar, each in its smallest cell, at chemical potentials midway between those of the film's equilibria with its two neighbouring solids. In rev-vdW-DF2's tests of this slab with Cl, CO and an adatom, a finer k-mesh than the energies' moved an energy of adsorption by up to 0.02 eV (1.2%), a wider cell (where the site was the same) by 0.01 eV (1.1%), and more held layers by 0.04 eV (2.9%), where the percentages are of those energies' mean size.", "method": "Plane-wave PAW DFT in our DFT code. rev-vdW-DF2 made the structures and vibrations, from starts that learned potentials proposed, and r²SCAN+rVV10, optB88-vdW and RPBE are single points on those structures. optB88-vdW is close kin to rev-vdW-DF2, so their agreement shows little. RPBE has no dispersion, so it binds large fragments too weakly, to the slab and to each other. A star marks what is adsorbed. Energies are electronic, with no zero-point energy unless they say so. PET-MAD ran with D3 dispersion. The slab is Al32Ni32, with its lowest 32 atoms held, in a cell of 0.94 nm² by 22.5 Å, with a dipole correction. Its k-mesh is 2×2 shifted for structures and 3×3 for energies, which are extrapolated from a Gaussian smearing of 0.2 eV. Each energy had a search for lower electronic states. rev-vdW-DF2's also tested for a magnet, and the other methods have spin only where it found one. In a bond or a structure the slab's atoms are marked (s) and the layer's (l), and z is from the slab's highest atom under the layer alone. Atoms count as bonded within 1.22 times the sum of their covalent radii plus 0.1 Å, and hollows of different stacking aren't told apart. Wavenumbers are with the slab held still, so by the reduced mass the stretch of a bond to one of its atoms is too low, by up to about half where that atom is much the lighter. The layer is held still too, so the stretch of a heavy atom's bond to one of its light atoms can be several times too low. The layer's copies are spectators, and whatever the equation names is added to them. Every structure has that same count, which stay whole on the slab but are arranged anew, and its energy is taken against the layer alone, as its own search arranged it, which needn't be the lowest way. What is added can squeeze the spectators into the rest of a small cell, which can cost more than on a wide face at this coverage. Only a metal atom that is added, bare or in a complex, may bond to spectators, and not if one of its ligands is their like. Any other bond to one counts as another species, and so as another step. Whether such a layer would form, or last at a process's temperature, isn't tested here.", "the_layer_alone_in_rev-vdW-DF2": {"copies_by_their_bonds": {"N to 1 Al and 1 Ni": 2, "N to 1 Al": 2}}, "known_errors": ["Against 9 binding energies of H, O and small molecules on Ru, Rh and Ir, derived from measurements, the mean absolute error was 0.33 eV (29% of the mean size) in rev-vdW-DF2, 0.49 (43%) in r²SCAN+rVV10, 0.33 (29%) in optB88-vdW and 0.29 (25%) in RPBE. In rev-vdW-DF2, all of them were too strong. RPBE's error is mostly that of NH₃ and two alkanes, which it binds too weakly or not at all. In rev-vdW-DF2, 7 differences between them of over 0.2 eV (0.61 on average) were 25% off, and 100% had the right sign. So rev-vdW-DF2 missed our pass mark (0.2 eV and 25%, with differences under 50% off and 85% right in sign). Trends between faces are barely tested. No measured case had a halogen, a precursor or a large ligand, or was on Mo or a compound.", "That check is of clean faces. Among spectators only two values were checked, water's binding among O on Ru and CO's barrier to burning among O on Rh (with 0.44 of a layer, against the measured 0.5), and the mean absolute error was 0.18 eV (20% of the mean size) in rev-vdW-DF2, 0.33 (37%) in r²SCAN+rVV10, 0.18 (21%) in optB88-vdW and 0.27 (30%) in RPBE. These are too few for a pass.", "A lower arrangement may exist. A fragment that is no step's reactant has seldom had such a start.", "Of 161 random states and tops on covered faces, a search twice as long from another seed found one lower by over 0.1 eV for 29 (18%), by 1.12 eV at most, and only a higher one for 25. It found one for 1 of the 2 that had none.", "In 14 random cases with no spin in the narrower cells, VASP's r²SCAN+rVV10 gave the saddles' heights over their two ends within 0.008 eV of this program's on average (1.0% of their mean size), and 0.04 eV at worst."], "search": "The learned potential PET-MAD relaxed 72 starts, and then 32 changes to the lowest. Some were set aside, as a spectator broke up (13 starts). Another learned potential relaxed the lowest again. DFT relaxed 5 of the proposed structures.", "reaction": "0.5 H2(g) → H*", "its_energy_eV": {"covered": {"rev-vdW-DF2": -0.41, "r²SCAN+rVV10": -0.56, "optB88-vdW": -0.36, "RPBE": -0.27, "range": "0.29 eV, 72% of their mean size (0.20 eV without RPBE)", "signs": "agree"}, "clean": {"rev-vdW-DF2": -0.31, "r²SCAN+rVV10": -0.45, "optB88-vdW": -0.25, "RPBE": -0.18}}, "rise_from_the_clean_face_eV": {"rev-vdW-DF2": -0.1, "r²SCAN+rVV10": -0.11, "optB88-vdW": -0.11, "RPBE": -0.09, "range": "0.02 eV, 20% of their mean size (0.01 eV without RPBE)", "signs": "agree"}, "in_rev-vdW-DF2": {"bonded": "H to 1 Al and 2 Ni", "bonded_on_the_clean_face": "H to 1 Al and 2 Ni", "bonds_to_the_slab_Å": {"H1–Ni(s)": [1.66, 1.7], "H1–Al(s)": [2.03]}, "bader_charge_e": -0.43, "work_function_eV": {"the_layer_alone": 3.81, "with_it": 3.81}, "wavenumbers_cm-1": "510 1044 1185", "to_the_nearest_spectators_Å": ["H1–H(l) 2.30", "H1–H(l) 2.53", "H1–N(l) 3.08"], "structure_Å": "H1 0.00 0.00 0.34; Al(s) 1.58 -1.09 -0.31; Ni(s) 0.64 1.24 -0.62; Ni(s) -0.92 -0.96 -0.66; H(l) -1.19 -0.52 2.23; H(l) 1.11 1.55 2.00; N(l) 1.91 -2.25 1.23"}, "run_times": ["a search for a fragment's layers with the learned potential PET-MAD (136 atoms): 2,649 s on 16 vCPUs (AMD EPYC).", "anneals by molecular dynamics, and relaxations with a learned potential, and not DFT (100 atoms): 107 s on one shared H100.", "relaxations with a learned potential, and not DFT, 2 runs (100 to 101 atoms): 1 to 2 s each on one shared H100.", "rev-vdW-DF2 relaxation of a slab in our DFT code, 10 runs (100 to 101 atoms): 61 to 147 s each on 16 vCPUs (AMD EPYC, Intel Xeon).", "rev-vdW-DF2 single point on a slab in our DFT code, with a search for lower electronic states, 5 runs (100 to 101 atoms): 45 to 504 s each on 16 vCPUs (AMD EPYC, Intel Xeon).", "a search for a fragment's poses with the learned potential PET-MAD (65 atoms): 31 s on 16 vCPUs (AMD EPYC).", "a search for a fragment's poses among spectators with the learned potential PET-MAD (101 atoms): 294 s on 16 vCPUs (AMD EPYC).", "r²SCAN+rVV10 single point on a slab in our DFT code, with a search for lower electronic states, 2 runs (100 to 101 atoms): 97 to 346 s each on 16 vCPUs (AMD EPYC, Intel Xeon).", "optB88-vdW single point on a slab in our DFT code, with a search for lower electronic states, 2 runs (100 to 101 atoms): 29 to 41 s each on 16 vCPUs (AMD EPYC).", "RPBE single point on a slab in our DFT code, with a search for lower electronic states, 2 runs (100 to 101 atoms): 24 s each on 16 vCPUs (AMD EPYC).", "rev-vdW-DF2 force constants of an adsorbate by finite differences in our DFT code (101 atoms): 62 s on 16 vCPUs (AMD EPYC)."]}